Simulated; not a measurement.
{"formula": "MnCoNiSn", "space_group": "F-43m", "property": "relaxed structure and formation energy", "method": {"name": "r²SCAN", "program": "dft", "known_error": "On magnetic metals in our tests, it missed measured formation enthalpies by 0.08 eV per atom and volumes by 2% on average. Its competing phases and elements may have used any of our builds. Put on one zero, their energies agreed within 0.13 meV per atom in nine of ten, but about one magnetic run in fifty ended in another state."}, "notes": ["A learned potential took the relaxation's first steps, and DFT finished it. No distortion of lower symmetry was looked for, except any that an order of spins or orbitals brings, so the crystal may be unstable against one.", "The values with spin–orbit coupling rest on a further run, with no atom moved and the spins started along c. All the others leave it out.", "The hull is built from a list of measured and predicted phases of these elements, in the same method. Most of those were relaxed by a learned potential and then loosely by DFT, which in a few left the potential's cell as it was.", "In our tests the cohesive energies of 22 transition metals missed by 0.4 eV per atom on average, and a compound carries its elements' errors in proportion.", "The states at the Fermi level are averaged over about 0.1 eV.", "Our list of phases has no other structure of this formula, so none was compared.", "The relaxed crystal is itself among the listed phases, one from the Materials Project.", "r²SCAN puts the magnetic metals Cr, Fe and Co too low in energy beside many of their compounds, so one that has been made can seem unstable, most of all where that element is among its competing phases. In our tests, the formation energies of CoSb, Co₂P, Zr₂Co, HfCo₂, FeGe, FeSi and Cr₃Si lay about 0.1 to 0.2 eV per atom above measured ones, but those of Pt's alloys with Cr or Fe (CrPt₃, FePt, FePt₃ and Fe₃Pt) lay about as far below. r²SCAN puts grey tin, the reference for Sn, about 0.1 eV per atom too far below white tin, the metal (against the real difference in Mehl et al., arXiv:2010.07168). So a metal's formation energy can be about 0.1 eV too high for each Sn atom, as our fit to measured intermetallics also finds, with a wide scatter. That changes its energy above the hull only where elemental Sn is a competing phase.", "r²SCAN can give a metal moments that are too large, or that the real one lacks, and can choose the wrong order."], "values": {"formation_energy_eV_per_atom": -0.217, "energy_above_hull_meV_per_atom": 0, "cohesive_energy_eV_per_atom": 4.18, "band_gap_eV": 0.0, "states_at_fermi_level_per_eV_per_atom": 0.22, "unenhanced_sommerfeld_coefficient_mJ_per_K2_per_mol_of_atoms": 0.53, "density_g_per_cm3": 8.79, "volume_Å3_per_atom": 13.75, "magnetic_order": "ferromagnetic", "kind_of_order_is_decided_in_this_method": true, "net_moment_μB_per_formula_unit": 5.97, "formation_energy_with_spin_orbit_eV_per_atom": -0.215, "band_gap_with_spin_orbit_eV": 0.0, "states_at_fermi_level_with_spin_orbit_per_eV_per_atom": 0.23, "dimensions_of_bonding": 3, "is_polar": false, "nearest_neighbours_Å": {"Co–Sn": 2.61, "Mn–Co": 2.61, "Mn–Ni": 2.61}, "neighbours": {"Mn": "4 Co at 2.61 Å, 4 Ni at 2.61 Å and 6 Sn at 3.02 Å", "Co": "4 Sn at 2.61 Å, 4 Mn at 2.61 Å and 6 Ni at 3.02 Å", "Ni": "4 Mn at 2.61 Å, 4 Sn at 2.61 Å and 6 Co at 3.02 Å", "Sn": "4 Co at 2.61 Å, 4 Ni at 2.61 Å and 6 Mn at 3.02 Å"}, "lowest_mixture_of_other_formulas": [{"formula": "Co2MnSn", "space_group": "Fm-3m", "share_of_atoms": 0.365, "formation_energy_eV_per_atom": -0.132, "structure_is_from": "the Materials Project"}, {"formula": "Ni6Sn5", "space_group": "C2/c", "share_of_atoms": 0.349, "formation_energy_eV_per_atom": -0.226, "structure_is_from": "our own calculations"}, {"formula": "Mn8Co3Ni5", "space_group": "Pm-3m", "share_of_atoms": 0.191, "formation_energy_eV_per_atom": -0.282, "structure_is_from": "our own calculations"}, {"formula": "Mn2Co", "space_group": "I4/mmm", "share_of_atoms": 0.095, "formation_energy_eV_per_atom": -0.227, "structure_is_from": "our own calculations"}], "energy_above_that_mixture_meV_per_atom": -14}, "measured": ["Measured: saturation moment per atom 1.2 μB (5 K, magnetisation isotherm to 50 kOe)."], "structure": {"cell": {"a": 6.037}, "sites": [["Mn", "4a", 0, 0, 0], ["Co", "4c", 0.25, 0.25, 0.25], ["Ni", "4d", 0.75, 0.75, 0.75], ["Sn", "4b", 0.5, 0.5, 0.5]], "relaxed_in": "r²SCAN", "before_relaxation": {"source": "a calculated one from the Alexandria database", "space_group": "I-4m2", "cell": {"a": 4.118, "c": 6.475}, "sites": [["Mn", "2a", 0, 0, 0], ["Co", "2c", 0, 0.5, 0.25], ["Ni", "2d", 0, 0.5, 0.75], ["Sn", "2b", 0, 0, 0.5]]}}, "notes_on_the_results": {"notes": ["The crystal's relaxation began in space group I-4m2 with 4 atoms in the primitive cell, and ended within 0.03 Å of the higher symmetry of space group F-43m.", "The formation energy is relative to antiferromagnetic δ-Mn (lower in r²SCAN than its usual form), ferromagnetic fcc Co (lower in r²SCAN than its usual form), ferromagnetic fcc Ni and grey Sn."]}, "run_times": {"relaxation_and_ground_state": ["The learned potential PET-OMat, first guess at the structure, which DFT may not use (4 atoms): 10 s on 4 vCPUs (Intel Xeon).", "r²SCAN single point, 7 runs (spin-polarised): from 8 s (4 atoms, 200 k-points) to 32 s (8 atoms, 500 k-points, light settings) on 4 vCPUs, summing to 96 s.", "r²SCAN single point, 7 runs (spin-polarised): from 10 s (16 atoms, 256 k-points, light settings) to 53 s (16 atoms, 384 k-points) on 16 vCPUs (AMD EPYC), summing to 2.2 min.", "r²SCAN relaxation, 2 runs (4 atoms, 9×9×9 k-mesh, spin-polarised): 27 s (6 steps) and 29 s (4 steps) on 4 vCPUs (Intel Xeon).", "r²SCAN relaxation, 6 runs (spin-polarised): from 15 s (4 atoms, 16×16×16 k-mesh, 4 steps) to 56 s (16 atoms, 392 k-points, 4 steps) on 16 vCPUs, summing to 3.8 min.", "r²SCAN single point with band energies (4 atoms, 16×16×16 k-mesh, bands at 307 k-points, spin-polarised): 19 s on 16 vCPUs (AMD EPYC).", "r²SCAN single point with band energies (4 atoms, 16×16×16 k-mesh, bands at 23 k-points, spin-polarised): 62 s on 4 vCPUs (Intel Xeon).", "r²SCAN single point with density of states (4 atoms, 14×14×14 k-mesh, spin-polarised): 46 s on 4 vCPUs (Intel Xeon).", "r²SCAN+SOC single point with density of states (4 atoms, 14×14×14 k-mesh): 36 s on 16 vCPUs (AMD EPYC).", "Together these used 2.1 vCPU-hours."]}}